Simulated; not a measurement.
{"formula": "SrCaSeS", "space_group": "R3m", "property": "Pockels effect", "method": {"name": "r²SCAN perturbation theory for χ⁽²⁾, the Raman tensors and the Born charges, and r²SCAN+rVV10 finite displacements for the vibrations at Γ, in a clamped cell at 0 K and at low optical frequency", "program": "The DFT code, with our own scripts for combining those by Veithen, Gonze and Ghosez's formula", "known_error": "In our tests on ten bulk crystals with gaps over 1.5 eV in r²SCAN, a main entry was typically 16% from the measured one and 0.6 to 1.3 times it, but three or four times off against films of AlN and GaN, and other entries were rougher."}, "notes": ["r is in Voigt's notation, with x along a and z along c. Symmetry gives the entries that aren't listed, and all change sign in the inverted crystal.", "Each largest value is over all polarisations of the light and directions of the field. The field's sense, which isn't given, is the one that makes r positive, and its parts' signs follow that.", "A field E changes the refractive index n by −n³rE/2.", "The remaining notes are on the crystal's structure and ground state.", "The gap in r²SCAN+rVV10 is typically 20 to 30% too narrow, by our tests."], "structure": {"cell": {"a": 4.212, "c": 20.676}, "sites": [["Sr", "3a", 0, 0, 0], ["Ca", "3a", 0, 0, 0.4944], ["Se", "3a", 0, 0, 0.2425], ["S", "3a", 0, 0, 0.7513]], "relaxed_in": "r²SCAN+rVV10", "starting_structure": "a calculated one from the Alexandria database"}, "values": {"largest_r_pm_per_V": 0.18, "largest_n3r_pm_per_V": 1.86, "largest_n3r_over_the_permittivity_along_the_field_pm_per_V": 0.18, "of_the_largest_r": {"light_polarised": "along c", "field": "along c", "electrons_part_pm_per_V": -0.02, "ions_part_pm_per_V": 0.21, "clamped_permittivity_along_the_field": 10.5, "vibrations_that_give_most": [{"frequency_cm-1": 239, "part_pm_per_V": 0.59, "kinetic_energy": "65% on Ca and 28% on S"}, {"frequency_cm-1": 159, "part_pm_per_V": -0.45, "kinetic_energy": "55% on Se and 41% on Sr"}]}, "r_pm_per_V": {"r33": 0.18, "r22": 0.06, "r13": 0.04, "r51": 0.04}, "electrons_parts_pm_per_V": {"r33": -0.02, "r22": 0.02, "r13": -0.02, "r51": -0.02}, "ions_parts_pm_per_V": {"r33": 0.21, "r22": 0.04, "r13": 0.06, "r51": 0.05}, "refractive_indices_for_light_polarised": {"across c": 2.169, "along c": 2.167}}, "ground_state": {"method": "r²SCAN+rVV10", "program": "dft", "energy_above_hull_meV_per_atom": 30, "magnetic_order": "none"}, "notes_on_the_results": {"notes": ["The electrons' response keeps r²SCAN's own gap, which is about 2.6 eV on its k-mesh, though a mesh can miss the band edges. The cell is clamped, as above its acoustic resonances, so the part that a piezoelectric strain adds is left out.", "The product n³r is largest for about the same light and field as r.", "The ratio of n³r to the clamped permittivity along the field is largest for about the same light and field as r."]}, "run_times": {"this_property": ["r²SCAN DFPT Raman tensors and χ⁽²⁾ with their ground state (4 atoms, 4×4×4 k-mesh, 7×7×7 k-mesh for the density and further k-points of its own for the field's response): 58 s on 16 vCPUs (AMD EPYC).", "r²SCAN+rVV10 finite-difference Γ-point phonons with their ground state (4 atoms, 108 k-points): 62 s on 4 vCPUs (Intel Xeon).", "r²SCAN DFPT permittivity and Born charges with their ground state (4 atoms, 108 k-points, further k-points of its own for the field's response): 21 s on 4 vCPUs (AMD EPYC).", "Together these used 21 vCPU-minutes."]}}